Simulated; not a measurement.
{"step": "MoO2Cl2* → MoO2Cl* + Cl*", "covered_by": "Cl*, 9 in the cell, or 8.0 a nm²", "face": "Mo(110)", "about": "Part of a network of reactions for the thermal atomic layer deposition of Mo on itself. The slab was cut from the crystal at rev-vdW-DF2's lattice (a = 3.149 Å), and is 6.7 Å thick, with its lowest 50% of atoms held. In rev-vdW-DF2's tests of this slab with Cl, CO and an adatom, a finer k-mesh than the energies' moved an energy of adsorption by up to 0.03 eV (1.5%), a wider cell (where the site was the same) by 0.02 eV (0.8%), and more held layers by 0.02 eV (0.9%), where the percentages are of those energies' mean size. ", "method": "Plane-wave PAW DFT in our DFT code. rev-vdW-DF2 made the structures and vibrations, from starts that learned potentials proposed, and r²SCAN+rVV10, optB88-vdW and RPBE are single points on those structures. optB88-vdW is close kin to rev-vdW-DF2, so their agreement shows little. RPBE has no dispersion, so it binds large fragments too weakly, to the slab and to each other. A star marks what is adsorbed. Energies are electronic, with no zero-point energy unless they say so. PET-MAD ran with D3 dispersion. The slab is Mo64, with its lowest 32 atoms held, in a cell of 1.12 nm² by 25 Å, with a dipole correction. Its k-mesh is 2×2 shifted for structures and 3×3 for energies, which are extrapolated from a Gaussian smearing of 0.2 eV. Each energy had a search for lower electronic states. rev-vdW-DF2's also tested for a magnet, and the other methods have spin only where it found one. In a bond or a structure the slab's atoms are marked (s) and the layer's (l), and z is from the slab's highest atom under the layer alone. Atoms count as bonded within 1.22 times the sum of their covalent radii plus 0.1 Å, and hollows of different stacking aren't told apart. Wavenumbers are with the slab held still, so by the reduced mass the stretch of a bond to one of its atoms is too low, by up to about half where that atom is much the lighter. The layer is held still too, so the stretch of a heavy atom's bond to one of its light atoms can be several times too low. The layer's copies are spectators, and whatever the equation names is added to them. Every structure has that same count, which stay whole on the slab but are arranged anew, and its energy is taken against the layer alone, as its own search arranged it, which needn't be the lowest way. What is added can squeeze the spectators into the rest of a small cell, which can cost more than on a wide face at this coverage. Only a metal atom that is added, bare or in a complex, may bond to spectators, and not if one of its ligands is their like. Any other bond to one counts as another species, and so as another step. Whether such a layer would form, or last at a process's temperature, isn't tested here. Each reactant and product is at its lowest found, in a cell of its own with the whole layer. But MoO2Cl2* was sought by landing the free molecule, so a lower form may lie behind a barrier. A path may pass through such a form, and the values still count from the given one.", "the_layer_alone_in_rev-vdW-DF2": {"copies_by_their_bonds": {"Cl to 3 Mo": 8, "Cl to 4 Mo": 1}}, "search": "The learned potential PET-MAD began 18 scans and 40 guesses with the bonds half made, tried tops in 64 further arrangements of the spectators, and refined the lowest. DFT tried 2 of its lowest paths, and a lower one may exist. Moves between sites, of the spectators too, are taken to be faster than the step.", "known_errors": ["Against 15 barriers of small molecules on Ru, Rh, Ir and NiAl, derived from measurements (three are those of functionals that match molecular beams, one of them RPBE), the mean absolute error was 0.41 eV (46% of the mean size) in rev-vdW-DF2, 0.50 (55%) in r²SCAN+rVV10, 0.35 (39%) in optB88-vdW and 0.16 (18%) in RPBE. On average rev-vdW-DF2 put the 7 from the gas 0.56 eV (77%) too low, the 5 splittings on the surface 0.29 eV (31%) too low and the 3 recombinations 0.28 eV (22%) too high. In rev-vdW-DF2, 29 differences between them of over 0.2 eV (0.87 on average) were 58% off, and 86% had the right sign. So rev-vdW-DF2 missed our pass mark (0.2 eV and 25%, with differences under 50% off and 85% right in sign). RPBE met it. Trends between faces are barely tested. No measured case had a halogen, a precursor or a large ligand, or was on Mo or a silicide.", "In all 26 whole reactions that were checked against tabulated enthalpies (of metal halides, carbonyls and RuO₄), all four methods put the way from the gaseous precursor to the film too far uphill, by a mean 1.6 to 1.9 eV a molecule (47% to 57% of the mean size). Their spread doesn't show this error, and how it's shared among the steps is unknown.", "That check is of clean faces. Among spectators only two values were checked, water's binding among O on Ru and CO's barrier to burning among O on Rh (with 0.44 of a layer, against the measured 0.5), and the mean absolute error was 0.18 eV (20% of the mean size) in rev-vdW-DF2, 0.33 (37%) in r²SCAN+rVV10, 0.18 (21%) in optB88-vdW and 0.27 (30%) in RPBE. These are too few for a pass.", "A lower arrangement may exist. A fragment that is no step's reactant has seldom had such a start.", "Of 161 random states and tops on covered faces, a search twice as long from another seed found one lower by over 0.1 eV for 29 (18%), by 1.12 eV at most, and only a higher one for 25. It found one for 1 of the 2 that had none.", "In 14 random cases with no spin in the narrower cells, VASP's r²SCAN+rVV10 gave the saddles' heights over their two ends within 0.008 eV of this program's on average (1.0% of their mean size), and 0.04 eV at worst."], "outcome": "The top is a saddle that was converged on DFT's forces, with a negative curvature along its mode. DFT relaxations from its two sides gave the structures before and after it. Those could stop at 0.05 eV/Å, so either may be a shelf and no true minimum.", "top_above_the_reactants_eV": {"covered": {"rev-vdW-DF2": 0.48, "r²SCAN+rVV10": 0.53, "optB88-vdW": 0.47, "RPBE": 0.44, "range": "0.09 eV, 19% of their mean size (0.06 eV without RPBE)"}}, "top_above_the_free_molecule_eV": {"covered": {"rev-vdW-DF2": -1.04, "r²SCAN+rVV10": -1.48, "optB88-vdW": -0.91, "RPBE": 1.7, "range": "3.18 eV, 248% of their mean size (0.57 eV without RPBE)", "signs": "differ, but only by RPBE's"}, "clean": {"rev-vdW-DF2": -4.68, "r²SCAN+rVV10": -5.19, "optB88-vdW": -4.69, "RPBE": -2.68}}, "entrance": {"about": "A rough estimate of what it costs to get through the layer. PET-MAD pressed the molecule through the layer onto the slab and lifted it off in several ways, and DFT relaxed only the highest point of the lowest one or two, with the height of its centre held and springs that keep its bonds from stretching far, which can raise it. A point whose layer then moved by over 0.8 Å is passed over, so the easiest way in may be lower. It lay 2.2 Å from the slab. That is no saddle, it includes any rearranging of the layer, and the factor has no entropy. In rev-vdW-DF2 it takes 1.0 eV/Å to hold it there, so it's on a steep slope, and the top lies elsewhere. The layer moved by up to 0.5 Å in that relaxation, so a point further in may lie higher.", "above_the_free_molecule_eV": {"rev-vdW-DF2": 0.12, "r²SCAN+rVV10": -0.01, "optB88-vdW": -0.11, "RPBE": 1.36, "range": "1.47 eV, 368% of their mean size (0.23 eV without RPBE)", "signs": "differ"}, "°C": [200, 300, 400], "log10_Boltzmann_factor": {"rev-vdW-DF2": [-1.2, -1.0, -0.9], "r²SCAN+rVV10": [0.0, 0.0, 0.0], "optB88-vdW": [0.0, 0.0, 0.0], "RPBE": [-14.5, -12.0, -10.2], "range": [14.5, 12.0, 10.2], "range_without_RPBE": [1.2, 1.0, 0.9]}}, "rates": {"about": "By transition-state theory, at kT/h over the highest in free energy of the top and the two sides, with no tunnelling, diffusion or count of equivalent paths. Where two fragments meet, a constant is per site, and is to be multiplied by both coverages. The adsorbate's atoms vibrate harmonically on a rigid slab, with imaginary modes and those under 50 cm⁻¹ raised to that, which understates the entropy of what is loosely bound. They leave out the layer's own vibrations and the entropy of its arrangements. The products apart have no energy here, so no rise to them is counted.", "°C": [200, 300, 400], "forward": {"rev-vdW-DF2_zero_point_change_to_the_top_eV": -0.02, "rev-vdW-DF2_prefactor_over_the_top_at_300_°C_per_s": "5.1e+12", "log10_rate_constant_per_s": {"rev-vdW-DF2": [7.7, 8.6, 9.2], "r²SCAN+rVV10": [7.3, 8.2, 8.9], "optB88-vdW": [7.9, 8.7, 9.3], "RPBE": [8.2, 9.0, 9.6], "range": [0.9, 0.8, 0.7], "range_without_RPBE": [0.6, 0.5, 0.4]}}, "from_the_gas": {"about": "Of an ideal gas that is trapped at every collision, and then either leaves or takes this step, on 15 sites a nm². It assumes a free way to where the path begins, which may be a ready hole in the layer, so the real chance may be orders of magnitude lower, as by the entrance's factor.", "collisions_per_site_and_s_at_10_Pa": [5700.0, 5200.0, 4800.0], "log10_chance_per_collision_if_the_way_in_is_free": {"rev-vdW-DF2": [0.0, 0.0, 0.0], "r²SCAN+rVV10": [0.0, 0.0, 0.0], "optB88-vdW": [0.0, 0.0, -0.1], "RPBE": [-24.6, -21.3, -19.0], "range": [24.6, 21.3, 19.0], "range_without_RPBE": [0.0, 0.0, 0.1]}}}, "in_rev-vdW-DF2": {"apart": {"MoO2Cl2*": "Mo to 4 Mo; Cl to 2 Mo; O to 3 Mo (×2)", "Cl*": "Cl to 3 Mo"}, "along_the_path": {"before": {"eV_against_the_top_on_the_structures_mesh": -0.51, "parting_Mo1–Cl2_Å": 2.51, "bonded": "Mo to 4 Mo; Cl to 2 Mo; O to 3 Mo (×2)"}, "top": {"eV_against_the_top_on_the_structures_mesh": 0.0, "parting_Mo1–Cl2_Å": 3.08, "bonded": "Mo to 4 Mo; Cl to 3 Mo; O to 3 Mo (×2)"}, "after": {"eV_against_the_top_on_the_structures_mesh": -0.04, "parting_Mo1–Cl2_Å": 3.38, "bonded": "Mo to 4 Mo; Cl to 3 Mo; O to 3 Mo (×2)"}}, "at_the_top": {"bonds_to_the_slab_Å": {"Mo1–Mo(s)": [2.57, 2.64, 2.72, 2.84], "Cl2–Mo(s)": [2.52, 2.58, 2.79], "O4–Mo(s)": [2.04, 2.13, 2.15], "O5–Mo(s)": [2.04, 2.16, 2.17]}, "own_bonds_Å": {"Mo1–Cl3": 2.31, "Mo1–O4": 2.04, "Mo1–O5": 2.02}, "bader_charge_e": -2.08, "bader_charges_e": {"Mo1": 1.13, "Cl2": -0.54, "Cl3": -0.53, "O4": -1.07, "O5": -1.08}, "work_function_eV": {"the_layer_alone": 4.59, "with_it": 5.15}, "wavenumbers_cm-1": "68i 56 72 125 153 179 190 228 293 346 368 449 453 552 562", "to_the_nearest_spectators_Å": ["O5–Cl(l) 2.91", "O5–Cl(l) 2.98", "O4–Cl(l) 2.98"]}}, "notes": ["In RPBE the reactant lies above the free molecule at this structure, so barriers and rates from that state mean little there."], "doubts": ["Some of these results are doubtful; see the notes after them."], "notes_on_the_results": {"doubts": ["On PET-MAD 51 of 64 starts of MoO2Cl2* on the clean face broke up, so it may split as it lands. Its state is only the lowest that stayed whole."]}, "run_times": ["a search for a fragment's layers with the learned potential PET-MAD (80 atoms): 1,005 s on 16 vCPUs (AMD EPYC).", "anneals by molecular dynamics, and relaxations with a learned potential, and not DFT (73 atoms): 76 s on one shared H100.", "relaxations with a learned potential, and not DFT (73 atoms): 2 s on one shared H100.", "rev-vdW-DF2 relaxation of a slab in our DFT code, 5 runs (73 atoms): 45 to 909 s each on 16 vCPUs (AMD EPYC, Intel Xeon).", "rev-vdW-DF2 single point on a slab in our DFT code, with a search for lower electronic states, 4 runs (73 to 78 atoms): 20 to 314 s each on 16 vCPUs (AMD EPYC).", "a search for a fragment's poses with the learned potential PET-MAD (69 atoms): 303 s on 16 vCPUs (AMD EPYC).", "a search for a step's saddles with the learned potential PET-MAD, 3 runs (69 to 78 atoms): 402 to 2,086 s each on 16 vCPUs (AMD EPYC).", "a search for a fragment's poses among spectators with the learned potential PET-MAD (78 atoms): 363 s on 16 vCPUs (AMD EPYC).", "rev-vdW-DF2 search for a saddle and its ends in our DFT code, with the learned potential PET-MAD choosing the steps (78 atoms): 1,409 s on 16 vCPUs (AMD EPYC).", "r²SCAN+rVV10 single point on a slab in our DFT code, with a search for lower electronic states, 2 runs (73 to 78 atoms): 122 to 206 s each on 16 vCPUs (AMD EPYC).", "optB88-vdW single point on a slab in our DFT code, with a search for lower electronic states, 2 runs (73 to 78 atoms): 48 to 59 s each on 16 vCPUs (AMD EPYC).", "RPBE single point on a slab in our DFT code, with a search for lower electronic states, 2 runs (73 to 78 atoms): 34 to 36 s each on 16 vCPUs (AMD EPYC).", "rev-vdW-DF2 force constants of an adsorbate by finite differences in our DFT code (78 atoms): 356 s on 16 vCPUs (AMD EPYC)."]}